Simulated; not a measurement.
{"formula": "KH3Se2O6", "space_group": "Pbcn", "property": "relaxed structure and ground state", "method": {"name": "BEEF-vdW", "program": "VASP 6.6.1", "in_general": "The crystal is relaxed with density functional theory in VASP, a plane-wave PAW code, using BEEF-vdW, a nonlocal van der Waals functional that was trained on molecules, solids and surfaces, with spin. DFT starts from a learned potential's guess (PET-MAD or PET-OMat) where that lies near the starting structure, and from the starting structure too where the guess goes far. A few collinear magnetic orders are tried wherever a moment survives, and the relaxation keeps the starting symmetry unless such an order lowers it. All this is at 0 K, for perfectly ordered crystals, without zero-point energy, spin–orbit coupling or a Hubbard U. VASP gives the energies, forces and stresses, and our own optimiser moves the atoms and the cell, with the stress corrected for the finite cutoff.", "caveats": ["In the real crystal, the H of each of the shortest hydrogen bonds lies in one of two places at random. Here it lies midway between them."]}, "values": {"volume_Å3_per_atom": 15.12, "density_g_per_cm3": 2.71, "formation_energy_eV_per_atom": -1.011, "band_gap_eV": 4.69, "least_direct_gap_eV": 4.69, "magnetic_order": "none"}, "structure": {"cell": {"a": 16.594, "b": 6.585, "c": 6.64}, "sites": [["K", "4c", 0, 0.1917, 0.25], ["H", "4c", 0, 0.6238, 0.25], ["H", "8d", 0.1697, 0.0712, 0.5416], ["Se", "8d", 0.1458, 0.3024, 0.7993], ["O", "8d", 0.0635, 0.3887, 0.6581], ["O", "8d", 0.1056, 0.1068, 0.9276], ["O", "8d", 0.2031, 0.1814, 0.6011]], "relaxed_in": "BEEF-vdW", "starting_structure": "a calculated one from the Materials Project", "before_relaxation": {"space_group": "Pbcn", "cell": {"a": 16.252, "b": 6.403, "c": 6.478}, "sites": [["K", "4c", 0, 0.1886, 0.25], ["H", "4c", 0, 0.6233, 0.25], ["H", "8d", 0.172, 0.0585, 0.531], ["Se", "8d", 0.1502, 0.308, 0.7908], ["O", "8d", 0.0634, 0.3866, 0.6491], ["O", "8d", 0.1112, 0.1091, 0.9328], ["O", "8d", 0.2069, 0.1785, 0.5914]]}}, "notes_on_the_results": {"notes": ["Relaxed KH₃Se₂O₆: space group Pbcn, 48 atoms in the primitive cell, 15.12 Å³ per atom, 2.71 g/cm³", "Neighbours: K has 8 O at 2.82 to 3.18 Å. H1 has 2 O at 1.22 Å (172° apart). H2 has 1 O at 0.99 Å, and faces 1 O at 1.75 Å (O–H···O 175°). Se has 3 O (1 at 1.68, 1 at 1.75 and 1 at 1.81 Å) [SeO₃ trigonal pyramid]. O1 has 1 H at 1.22 Å, 1 Se at 1.75 Å and 2 K at 3.02 and 3.18 Å. O2 has 1 Se at 1.68 Å and 2 K at 2.82 and 2.89 Å. O3 has 1 H at 0.99 Å and 1 Se at 1.81 Å.", "The strongest bonds, judged by their lengths, form layers, and the shortest contact between those is Se–O at 3.21 Å.", "Formation energy: −1.011 eV per atom, from bcc K (space group Im-3m), H₂ molecules, trigonal Se (space group P3_121) and O₂ molecules.", "Magnetism: no moments survive from a start with parallel spins.", "Band gap (BEEF-vdW): 4.69 eV, direct, at Γ."]}, "run_times": {"this_calculation": ["The learned potential PET-MAD, first guess at the structure, which DFT may not use (48 atoms): 16 s on 4 vCPUs (AMD EPYC).", "VASP, BEEF-vdW single point (48 atoms, 8 k-points, spin-polarised, light settings): 5.2 min on 32 vCPUs (AMD EPYC).", "The learned potential PET-OMat, finite-difference Hessian to precondition DFT's relaxation, 2 runs (48 atoms): 12 to 14 s each on 4 vCPUs (AMD EPYC).", "VASP, BEEF-vdW relaxation, 2 runs (48 atoms): 16 min (8 k-points, 6 steps) and 18 min (32 k-points, 3 steps) on 32 vCPUs (AMD EPYC).", "VASP, BEEF-vdW single point with band energies (48 atoms, 18 k-points, bands at 40 k-points): 13 min on 32 vCPUs (AMD EPYC).", "Together these used 28 vCPU-hours."]}}